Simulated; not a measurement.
{"property": "how strain changes a hop's barrier", "host": "fcc Ag", "formula": "Ag", "defect": "Mn on a site of Ag paired with a vacancy of Ag", "symbol": "Mn_Ag–v_Ag", "method": "Plane-wave PAW DFT, in a supercell of 108 sites with 4×4×4 k-points, Methfessel–Paxton smearing of 0.2 eV and the defect's own symmetry, at 0 K and without vibrations, dispersion or spin–orbit coupling. The starts are the lowest form and the highest saddle of the lowest path for long-range travel that a search with elastic bands had found in r²SCAN, without strain and with an older build. That path keeps the vacancy within 4.2 Å of the guest. PBEsol relaxed the atoms to 0.005 eV/Å without strain, and to 0.01 at each strain of the series. The saddle, to twice those forces, came from a minimum-mode search on 2×2×2 k-points that tested its curvature and order once but not its ends, and was mostly followed by relaxations across that mode and our own Newton steps along it. r²SCAN and RPBE each moved the atoms again, without strain. Each method has its own lattice and elastic constants, and its cutoff's middle is 390 eV in PBEsol, 570 eV in r²SCAN and 390 eV in RPBE. Each relaxed cell was searched for lower electronic states of that symmetry. A strained one starts from the unstrained structure and magnetic order, so another form may come lower under strain. Dipoles come from the stress less the perfect supercell's, averaged over the defect's own symmetry.", "known_error": "This kind missed its check against measurements. The main methods missed five measured migration volumes, all small and four of them in metals, by 93% of their mean size on average, and one in its sign. PBEsol came within 15% on average of ten activation volumes of diffusion in Cu, Ag, Au and Al, but those are mostly the vacancy's formation. Five interstitials' anisotropies at rest in bcc metals came within 4% on average, though four were measured only as one range. No compound or saddle's anisotropy was checked. The k-mesh suits the barrier and the migration volume, in which its error mostly cancels, but is coarse for each state's own relaxation volume and dipole. ", "definitions": "Strain and stress are positive in tension. The conventional cell's a lies along x and its b in the plane of x and y, and tensors are listed as xx, yy, zz, yz, xz and xy. The elastic dipole is minus the formation energy's slope in the strain, with the atoms' chemical potentials fixed. The relaxation volume is that energy's slope in the pressure, where 1 Å³ is 6.24 meV/GPa. It's the crystal's change of volume at a fixed number of sites. An atom's listed neighbours are only its nearest, and may leave out bonds that are over about a tenth longer. So these volumes and the series leave out the new site that a vacancy's atom may take elsewhere, which its formation volume and enthalpy would include. The barrier is the saddle's energy over the lowest form's, which needn't lie beside it, and leaves out the defect's formation. The migration dipole is the saddle's less the mean over the lowest form's orientations, and a positive migration volume means that pressure raises the barrier. Under biaxial strain the crystal is a film on the named plane with a free face, and under uniaxial stress a bar along the named direction with free sides, both by linear elasticity. Slopes are for the printed orientation under each equivalent plane or direction. The series takes at each sign the one that lowers the energy most, as if the defect could turn, and does so for the form and the saddle separately, so it gives the easiest copy of this hop, which needn't be enough for long-range travel. The barrier's slopes hold only while a strain splits the lowest form's orientations by less than kT.", "notes": ["In this host even 6×6×6 k-points leave a solute's relaxation volume somewhat uncertain. ", "Another saddle on the path lay within 0.15 eV of this one, and could become the highest under strain.", "Another form lay within 0.15 eV of the lowest, and could fall below it under strain."], "host_crystal": {"space_group": "Fm-3m", "a_b_c_Å": {"PBEsol": [4.054, 4.054, 4.054], "r²SCAN": [4.105, 4.105, 4.105], "RPBE": [4.211, 4.211, 4.211]}, "volume_per_atom_Å3": {"PBEsol": 16.65, "r²SCAN": 17.29, "RPBE": 18.67}, "bulk_modulus_GPa": {"PBEsol": 119, "r²SCAN": 103, "RPBE": 74}, "elastic_constants_in_PBEsol_GPa": {"C11": 144, "C12": 106, "C44": 53}}, "lowest_form": {"structure_in_PBEsol": {"point_group_within_0.04_Å": "4mm", "in_words": "One Mn has 12 Ag at 2.84 to 2.85 Å, and lies on a site of Ag, which in the perfect crystal has 12 neighbours at a mean 2.87 Å. A site of Ag, which in the perfect crystal has 12 neighbours at a mean 2.87 Å, is empty, with 12 Ag at 2.82 to 2.83 Å from its middle. The largest moments, in μB, are 4.07 on Mn.", "nearest_atoms_Å": ["Mn 2.02 0.00 0.00", "Ag -0.01 1.99 0.00", "Ag -0.01 0.00 1.99", "Ag -2.02 2.00 2.00", "Ag -0.01 -1.99 0.00", "Ag -0.01 0.00 -1.99", "Ag -2.02 -2.00 2.00", "Ag -2.02 2.00 -2.00", "Ag -2.02 -2.00 -2.00", "Ag 2.02 2.01 2.01", "Ag -4.02 2.00 0.00", "Ag -4.02 0.00 2.00", "Ag 2.02 -2.01 2.01", "Ag 2.02 2.01 -2.01", "Ag -4.02 -2.00 0.00", "Ag -4.02 0.00 -2.00", "Ag 2.02 -2.01 -2.01", "Ag 4.04 2.01 0.00", "Ag 4.04 0.00 2.01", "Ag 4.04 -2.01 0.00"]}, "change_in_the_cell's_moment_μB": {"PBEsol": 4.5, "r²SCAN": 4.7, "RPBE": 4.5}, "guest's_moment_μB": {"PBEsol": 4.1, "r²SCAN": 4.4, "RPBE": 4.3}, "Bader_charges_and_volumes_in_PBEsol": "Mn +0.72 e and 12.9 Å³", "elastic_dipole_eV": {"PBEsol": [-5.4, -5.3, -5.3, 0.0, 0.0, 0.0], "r²SCAN": [-4.5, -4.3, -4.3, 0.0, 0.0, 0.0], "RPBE": [-3.4, -3.2, -3.2, 0.0, 0.0, 0.0]}, "relaxation_volume_Å3": {"PBEsol": -7.1, "r²SCAN": -6.8, "RPBE": -7.2}}, "saddle": {"structure_in_PBEsol": {"point_group_within_0.04_Å": "m", "in_words": "One Mn has 11 Ag at 2.76 to 2.93 Å and 1 Ag at 3.09 Å, and lies on a site of Ag, which in the perfect crystal has 12 neighbours at a mean 2.87 Å. One Ag lies between the sites, with 4 Ag at 2.64 to 2.65 Å. A site of Ag, which in the perfect crystal has 12 neighbours at a mean 2.87 Å, is empty, with 7 Ag at 2.75 to 2.83 Å and 4 Ag at 3.01 to 3.02 Å from its middle. A site of Ag, which in the perfect crystal has 12 neighbours at a mean 2.87 Å, is empty, with 6 Ag at 2.74 to 2.83 Å, 1 Mn at 2.76 Å and 4 Ag at 3.00 to 3.01 Å from its middle. The largest moments, in μB, are 4.12 on Mn.", "nearest_atoms_Å": ["Mn 2.20 -0.72 0.00", "Ag -0.74 0.23 0.00", "Ag 0.33 -0.80 2.19", "Ag -1.78 1.29 2.19", "Ag 0.33 -0.80 -2.19", "Ag -1.78 1.29 -2.19", "Ag -1.68 3.17 0.00", "Ag 0.24 -2.67 0.00", "Ag -3.67 1.20 0.00", "Ag 2.26 3.24 0.00", "Ag 2.26 1.24 2.00", "Ag 2.26 1.24 -2.00", "Ag -3.73 -2.75 0.00", "Ag -1.73 -2.75 2.01", "Ag -1.73 -2.75 -2.01", "Ag -3.73 -0.76 2.02", "Ag 0.27 3.24 2.02", "Ag -3.73 -0.76 -2.02", "Ag 0.27 3.24 -2.02", "Ag 4.29 1.23 0.00"]}, "change_in_the_cell's_moment_μB": {"PBEsol": 4.5, "r²SCAN": 4.7, "RPBE": 4.5}, "guest's_moment_μB": {"PBEsol": 4.1, "r²SCAN": 4.4, "RPBE": 4.3}, "Bader_charges_and_volumes_in_PBEsol": "Mn +0.72 e and 13.5 Å³; Ag +0.00 e and 20.1 Å³", "elastic_dipole_eV": {"PBEsol": [-4.9, -4.8, 0.6, 0.0, 0.0, -0.6], "r²SCAN": [-4.0, -3.9, 1.1, 0.0, 0.0, -0.4], "RPBE": [-3.0, -2.8, 1.3, 0.0, 0.0, -0.4]}, "relaxation_volume_Å3": {"PBEsol": -4.1, "r²SCAN": -3.5, "RPBE": -3.3}}, "hop": {"largest_moves_between_its_ends": "Ag by (2.0, 2.0, 0.0) Å", "barrier_eV": {"PBEsol": 0.75, "r²SCAN": 0.63, "RPBE": 0.56}, "migration_dipole_eV": {"PBEsol": [0.4, 0.5, 5.9, 0.0, 0.0, -0.6], "r²SCAN": [0.4, 0.5, 5.5, 0.0, 0.0, -0.4], "RPBE": [0.3, 0.5, 4.6, 0.0, 0.0, -0.4]}, "migration_volume_Å3": {"PBEsol": 3.1, "r²SCAN": 3.3, "RPBE": 3.9}, "slopes_of_the_barrier": {"meV_per_%_of_biaxial_strain": {"(1 1 1), (1 1 -1)": {"PBEsol": -33, "r²SCAN": -28, "RPBE": -26}, "(1 -1 -1), (1 -1 1)": {"PBEsol": -18, "r²SCAN": -18, "RPBE": -16}}, "meV_per_%_of_strain_under_uniaxial_stress": {"[1 0 0], [0 1 0]": {"PBEsol": 22, "r²SCAN": 21, "RPBE": 17}, "[0 0 1]": {"PBEsol": -55, "r²SCAN": -51, "RPBE": -43}}}, "classical_rates_with_an_assumed_prefactor_of_1e13_per_s": {"at_400_°C": {"log10_of_hops_per_s": {"PBEsol": 7.4, "r²SCAN": 8.3, "RPBE": 8.8}, "factor_at_1_GPa_of_pressure": {"PBEsol": 0.72, "r²SCAN": 0.7, "RPBE": 0.66}, "range_of_the_methods_in_decades": 1.4}}}, "agreement_of_the_methods": "Each of the defect's volumes and slopes has 3 methods. Of the 7 that aren't close to zero, they agree on every sign, and their range is a median 21% of the largest size.", "series_in_PBEsol": {"hydrostatic_pressure": {"volume_change_%": [-1.5, 0.0, 1.5], "pressure_GPa": [1.87, 0.0, -1.7], "lowest_form": {"mean_distance_from_Mn_to_its_12_nearest_Ag_Å": [2.828, 2.843, 2.857], "mean_distance_from_an_empty_site_of_Ag_to_its_neighbours_Å": [2.812, 2.828, 2.844]}, "saddle": {"mean_distance_from_Mn_to_its_12_nearest_Ag_Å": [2.864, 2.879, 2.894], "mean_distance_from_an_empty_site_of_Ag_to_its_neighbours_less_any_that_has_left_its_site_Å": [2.86, 2.877, 2.893]}, "barrier_eV": [0.786, 0.751, 0.717]}, "biaxial_strain_on_(1 1 1)_unless_another_is_named": {"strain_%": [-2.0, -1.0, 0.0, 1.0, 2.0], "stress_GPa": [-4.72, -2.18, 0.0, 1.84, 3.35], "volume_change_per_unit_strain": 1.12, "lowest_form": {"mean_distance_from_Mn_to_its_12_nearest_Ag_Å": [2.821, 2.832, 2.843, 2.853, 2.864], "mean_distance_from_an_empty_site_of_Ag_to_its_neighbours_Å": [2.801, 2.814, 2.828, 2.841, 2.855]}, "saddle": {"plane": ["(1 -1 -1)", "(1 -1 -1)", null, "(1 1 1)", "(1 1 1)"], "mean_distance_from_Mn_to_its_12_nearest_Ag_Å": [2.855, 2.867, 2.879, 2.889, 2.9], "mean_distance_from_an_empty_site_of_Ag_to_its_neighbours_less_any_that_has_left_its_site_Å": [2.854, 2.865, 2.877, 2.89, 2.905]}, "barrier_eV": [0.789, 0.77, 0.751, 0.716, 0.671]}, "uniaxial_stress_along_[1 0 0]_unless_another_is_named": {"strain_%": [-1.0, 0.0, 1.0], "stress_GPa": [-0.51, 0.0, 0.56], "volume_change_per_unit_strain": 0.15, "lowest_form": {"direction": ["[1 0 0]", null, "[0 1 0]"], "mean_distance_from_Mn_to_its_12_nearest_Ag_Å": [2.841, 2.843, 2.844], "mean_distance_from_an_empty_site_of_Ag_to_its_neighbours_Å": [2.826, 2.828, 2.829]}, "saddle": {"direction": ["[1 0 0]", null, "[0 0 1]"], "mean_distance_from_Mn_to_its_12_nearest_Ag_Å": [2.875, 2.879, 2.881], "mean_distance_from_an_empty_site_of_Ag_to_its_neighbours_less_any_that_has_left_its_site_Å": [2.874, 2.877, 2.878]}, "barrier_eV": [0.728, 0.751, 0.696]}}, "run_times": ["PBEsol relaxation and search for lower states of the perfect supercell, in the DFT code (108 atoms): 141 s on 16 vCPUs (AMD EPYC).", "PBEsol relaxation and search for lower states, in the DFT code (107 atoms): 131 s on 32 vCPUs (AMD EPYC).", "PBEsol relaxations and searches for lower states under strain of the perfect supercell, in the DFT code, 6 runs (108 atoms): 252 to 901 s each on 16 vCPUs (AMD EPYC).", "PBEsol relaxations and searches for lower states under strain, in the DFT code, 3 runs (107 atoms): 942 to 2,380 s each on 32 vCPUs (Intel Xeon).", "PBEsol saddle search, in the DFT code (107 atoms): 589 s on 32 vCPUs (Intel Xeon).", "PBEsol saddle search and search for lower states, in the DFT code (107 atoms): 2,217 s on 32 vCPUs (Intel Xeon).", "PBEsol saddle searches and searches for lower states under strain, in the DFT code, 3 runs (107 atoms): 590 to 2,672 s each on 32 vCPUs (AMD EPYC).", "PBEsol saddle searches and searches for lower states under strain, in the DFT code, in which at least one calculation stopped for want of memory (107 atoms): 908 s on 32 vCPUs (AMD EPYC).", "r²SCAN relaxation and search for lower states of the perfect supercell, in the DFT code (108 atoms): 361 s on 16 vCPUs (Intel Xeon).", "r²SCAN relaxation and search for lower states, in the DFT code (107 atoms): 1,347 s on 32 vCPUs (Intel Xeon).", "r²SCAN saddle search and search for lower states, in the DFT code (107 atoms): 735 s on 32 vCPUs (AMD EPYC).", "RPBE relaxation and search for lower states of the perfect supercell, in the DFT code (108 atoms): 69 s on 16 vCPUs (AMD EPYC).", "RPBE relaxation and search for lower states, in the DFT code (107 atoms): 203 s on 32 vCPUs (Intel Xeon).", "RPBE saddle search and search for lower states, in the DFT code (107 atoms): 1,067 s on 32 vCPUs (Intel Xeon)."]}